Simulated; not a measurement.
{"molecule": "PbH4", "what": "The cross section and rate for the ionisation of lead tetrahydride by electrons, with its polarisability, in the gas", "formula": "H4Pb", "about": "Each species is calculated as one molecule in vacuum, in its lowest form found. Molecules are chosen to fill series, and some have never been made.", "series": ["The ions of MH4, in the gas", "The ions of PbX4, in the gas", "The ions of PbHₙ, in the gas"], "method": {"structure": "The lowest form found of the neutral, a singlet, from starts that the learned potential OrbMol-v2 proposed. It was relaxed in ωB97X-D3(BJ), in PySCF.", "cross_section": "The binary-encounter-Bethe (BEB) model of Kim and Rudd (Phys. Rev. A 50, 3954), a formula with no fitted constant, on the binding and kinetic energies of Hartree–Fock orbitals from PySCF 2.15.1. Those are in def2-TZVP. The level with the largest share (93%) of the orbital that ωB97X-D3(BJ)'s ion lacks is moved to ωB97M-V's vertical ionisation energy, as is any that lies above that, and the others keep Hartree–Fock's energies, which are often too deep. The rates depend strongly on those levels, so they're rougher than the peak. It's the total over all the ions that a collision gives, but leaves out excitation followed by autoionisation. Orbitals of like energies are listed together. Atoms beyond Ne have that basis uncontracted, and SBKJC core potentials, after Huo and Kim (Chem. Phys. Lett. 319, 576). Ionisation from those cores is left out. Pb's 5d shell would add 13% to PbF2's peak.", "on_G₀W₀'s_levels": "The same sum, on ωB97X-D3(BJ)'s orbitals in that basis, with their binding energies from PySCF's G₀W₀ (density-fitted, by analytic continuation), and with no level moved. Each estimates a band of the photoelectron spectrum, without spin–orbit coupling, though beyond about 20 eV a real band often breaks up into satellites. Levels that DFT puts deeper than 40 eV only keep DFT's energies, and are marked so. A level's make-up is Löwdin's, in the free atoms' orbitals.", "dipole_and_polarisability": "ωB97M-V without its VV10 term, in PySCF, with all electrons in x2c-TZVPPall and diffuse functions. The polarisability is the electronic part alone, from the dipole in small static fields."}, "checks_against_measurements": ["On 13 measured peak cross sections of main-group molecules (etchants, CO2 and halides of Si, Ga, Ge and Sn), BEB on Hartree–Fock's levels is off by a mean of 1.54 Å² (20.6%), and it misses the limits that were set beforehand (20% in values, 50% in their differences, and 85% of those with the right sign). Its mean signed error is -9.8%, and its largest is 3.71 Å². Its differences between related molecules are 38% off, and 10 of the 11 that are clearly not zero have the right sign. On those 13, BEB on G₀W₀'s levels is off by 22.7%, and misses the limits too. On 7 more (alcohols, oxides of nitrogen and C2H2), which are too few to judge, the two are off by 12.5% and 20.6%, or 16.1% and 19.5% with a rough value for SiMe4.", "The rates, and the cross sections away from the peak, aren't checked.", "On 240 measured photoelectron bands up to 20 eV, of 50 small closed-shell molecules with no metal (matched in order), G₀W₀ is off by a mean of 0.24 eV (1.6%) and at most 1.0 eV, which passes the limit of 3% that was set beforehand. On 58 measured first bands of closed shells, many with heavy atoms, G₀W₀ is off by a mean of 0.15 eV (1.3%) and at most 0.5 eV, which passes the limit of 3% that was set beforehand. Radicals' aren't checked.", "On 16 measured polarisabilities (of hydrides, halides, three metallocenes and OsO4), ωB97M-V is off by a mean of 0.31 Å³ (3.6%), which passes the limit of 6% that was set beforehand, as do its trends. It had no case like this one, so this counts as unchecked."], "vertical_ionisation_energy_eV": {"ωB97M-V": 11.1, "PBE0-D3(BJ)": 10.92, "r²SCAN-D4": 10.86, "B2GP-PLYP-D3(BJ)": 10.97, "CCSD(T)": 11.06}, "Hartree–Fock_orbitals_[binding_eV,kinetic_eV,electrons]": [[11.9, 11.8, 6, "moved to the ionisation energy"], [19.6, 7.9, 2]], "BEB_cross_section_Å²": {"12 eV": 0.434, "15 eV": 1.86, "20 eV": 3.61, "30 eV": 5.61, "50 eV": 6.53, "70 eV": 6.34, "100 eV": 5.72, "200 eV": 4.07, "500 eV": 2.19, "1000 eV": 1.28}, "its_peak": {"eV": 52, "Å²": 6.53}, "BEB_rate_coefficient_for_Maxwellian_electrons_m³_per_s": {"kT = 2 eV": {"value": 2.6e-16, "with_the_methods'_highest_and_lowest_ionisation_energies": [2.6e-16, 3e-16]}, "kT = 3 eV": {"value": 2.1e-15, "with_the_methods'_highest_and_lowest_ionisation_energies": [2.1e-15, 2.4e-15]}, "kT = 5 eV": {"value": 1.3e-14, "with_the_methods'_highest_and_lowest_ionisation_energies": [1.3e-14, 1.4e-14]}, "kT = 10 eV": {"value": 5.8e-14, "with_the_methods'_highest_and_lowest_ionisation_energies": [5.8e-14, 6.2e-14]}}, "on_G₀W₀'s_levels": {"G₀W₀_levels_[binding_eV,kinetic_eV,electrons,make-up]": [[11.6, 12.0, 6, "62% H 1s, 35% Pb 6p"], [18.3, 8.0, 2, "59% Pb 6s, 40% H 1s"]], "BEB_cross_section_Å²": {"12 eV": 0.151, "15 eV": 1.42, "20 eV": 3.14, "30 eV": 5.15, "50 eV": 6.14, "70 eV": 6.01, "100 eV": 5.45, "200 eV": 3.9, "500 eV": 2.11, "1000 eV": 1.24}, "its_peak": {"eV": 54, "Å²": 6.15}, "BEB_rate_coefficient_for_Maxwellian_electrons_m³_per_s": {"kT = 2 eV": 1.8e-16, "kT = 3 eV": 1.6e-15, "kT = 5 eV": 1.1e-14, "kT = 10 eV": 5.2e-14}, "agreement": "Its first level, at 11.64 eV, is 2% above ωB97M-V's vertical ionisation energy without its spin–orbit shift. Its peak is 6% below that on Hartree–Fock's levels, and its rate at kT = 3 eV is 23% below theirs."}, "in_ωB97M-V": {"dipole_moment_D": 0.0, "mean_polarisability_Å³": 7.2}, "atoms_in_ωB97X-D3(BJ)_Å": "Pb 0.000 0.000 0.000; H -0.169 1.305 -1.141; H -0.902 0.370 1.443; H 1.682 -0.205 0.404; H -0.611 -1.471 -0.704", "run_times": ["ωB97X-D3(BJ) relaxations of a neutral species, with its vibrations, and its single points in four functionals and with spin–orbit coupling, and its ions at that structure, its Hartree–Fock orbitals and its dipole in small fields, in PySCF (5 atoms): 139 s on 4 vCPUs (AMD EPYC).", "ωB97X-D3(BJ) single points of a neutral and its cation, with the neutral's Hartree–Fock orbitals and G0W0 levels, in PySCF (5 atoms): 13 s on 4 vCPUs (AMD EPYC)."]}